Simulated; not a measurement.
{"molecule": "HfO2", "what": "How hafnium dioxide ionises, takes up an electron and breaks into ions, in the gas", "formula": "HfO2", "about": "Each species is calculated as one molecule in vacuum, in its lowest form found. Molecules are chosen to fill series, and some have never been made.", "series": ["The ions of MO2, in the gas", "Ions by the loss of O from MO2, in the gas"], "method": {"program": "PySCF 2.15.1, with density fitting. Our own code converges most of its orbitals, by direct minimisation, moves the atoms, and does some of its sums in a faster order.", "structures": "Relaxed in ωB97X-D3(BJ) and def2-TZVP (def2-SVP on C and H past 12 atoms), with core potentials beyond Kr, and with diffuse s and p functions for an anion. Differences of its forces gave the harmonic vibrations. Hirshfeld's charges and spins rest on spherical, spin-restricted Hartree–Fock atoms in their ground configurations, with fractional fillings.", "search": "A neutral's shapes, conformers and spins were searched with the learned potential OrbMol-v2, and then with DFT. Each ion was relaxed in its likely spins, first in def2-SVP, from the neutral's structure, from forms that the potential proposed and, with up to 8 atoms, from stretched and bent ones. It's the lowest form that any start reached, even if its bonds changed. Other isomers weren't searched for, and may lie lower.", "energies": "Differences of single points on those structures, with all electrons and scalar relativity (X2C), in x2c-TZVPPall with diffuse s, p and d functions (on H, x2c-TZVPall with a diffuse s). Each electronic state is the lowest found in ωB97X-D3(BJ), and the other methods start from it. Open shells are unrestricted, and so is a singlet where that was found to lower it. The main method is ωB97M-V, whose VV10 term is added after convergence, and B2GP-PLYP is a double hybrid. Each species has the spin that is lowest in ωB97M-V, unless all three other functionals put another lower. PBE0, and r²SCAN more so, tend to spread a hole or an extra electron too widely, which makes such ions too stable. An anion counts only if it holds its electron, in ωB97M-V and at its own structure, since the energy of one that doesn't depends on the basis.", "CCSD(T)": "On BHandHLYP's determinant of the same state, in x2c-QZVPPall with diffuse s to f functions (on H, x2c-TZVPPall with diffuse s and p). The empty orbitals are cut to the natural ones with fillings over about 10⁻⁴, and MP2 adds the rest. The valence is correlated, with the outer core of groups 1 to 12 and the filled d shell of groups 13 and 14. It isn't extrapolated to a complete basis.", "shared_terms": "Every method's value includes the same spin–orbit shift, from two-component X2C with Boettger's screening, in a split-valence basis, with 30% exact and 70% non-collinear Slater exchange, whose spin part is scaled where a transition metal's spin would otherwise change. In tests that scaling itself lowered a state by up to 0.14 eV (2% of an ionisation energy), and which states had it isn't recorded. The shift can also miss much of a degenerate level's lowering, which matters most in small radicals of heavy metals. Adiabatic values and thresholds are for 0 K, with the same unscaled zero-point energies. Vertical ones have none. An affinity is positive where the anion lies below the neutral."}, "checks_against_measurements": ["On 24 measured vertical ionisation energies of transition metals' compounds (d⁰ and d¹⁰ halides and oxides, metallocenes and two carbonyls), ωB97M-V is off by a mean of 0.22 eV (2.3%), which passes the limit of 5% that was set beforehand, as do its trends. It had no case like this one, so this counts as unchecked.", "On 23 measured adiabatic ionisation energies of transition metals' compounds (small oxides, carbonyls, Cp compounds and three monofluorides), ωB97M-V is off by a mean of 0.22 eV (2.9%), which passes the limit of 5% that was set beforehand, as do its trends. Its mean signed error is -1.8%, and its largest is 0.68 eV. Its differences between related molecules are 16% off, and 37 of the 38 that are clearly not zero have the right sign. The other methods' mean errors are PBE0-D3(BJ) 2.4% on 23, r²SCAN-D4 2.7% on 23, B2GP-PLYP-D3(BJ) 7.1% on 23, CCSD(T) 1.7% on 14.", "On 36 measured adiabatic electron affinities of transition metals' compounds (mostly oxides and carbonyls, with only two halides), ωB97M-V is off by a mean of 0.20 eV (9.8%), which passes the limit of 12% that was set beforehand, as do its trends. Its mean signed error is -5.6%, and its largest is 0.82 eV. Its differences between related molecules are 32% off, and 71 of the 72 that are clearly not zero have the right sign. The other methods' mean errors are PBE0-D3(BJ) 9.5% on 36, r²SCAN-D4 10.7% on 36, B2GP-PLYP-D3(BJ) 18.5% on 36, CCSD(T) 4.9% on 30.", "On 14 measured vertical detachment energies (two thirds of them of metal halides' closed-shell anions), ωB97M-V is off by a mean of 0.13 eV (2.7%), but that is too few to judge. It gave no value for 1 more. Its mean signed error is -2.0%, and its largest is 0.22 eV. Its differences between related molecules are 17% off, and 5 of the 5 that are clearly not zero have the right sign. The other methods' mean errors are PBE0-D3(BJ) 11.1% on 14, r²SCAN-D4 15.0% on 14, B2GP-PLYP-D3(BJ) 5.4% on 14, CCSD(T) 1.2% on 14.", "On 16 measured thresholds of dissociative ionisation (of halomethanes, three hydrides and three carbonyls), ωB97M-V is off by a mean of 0.25 eV (2.1%), which passes the limit of 3% that was set beforehand, as do its trends. It had no case like this one, so this counts as unchecked.", "Vertical affinities and the other thresholds have no check of their own."], "check_of_the_search": "120 of these molecules, of up to 25 atoms, were drawn at random and calculated again from other starts, with twice the search. Of 63 main-group ones, 59 kept their ionisation energies and adiabatic affinity within 0.05 eV (about 0.5% of an ionisation energy), and in 1 a value changed by over 0.2 eV or only one search found the ion. Of 57 with a transition metal, 54 kept their ionisation energies and adiabatic affinity within 0.05 eV (about 0.5% of an ionisation energy), and in none a value changed by over 0.2 eV or only one search found the ion.", "check_in_a_second_code": "Psi4 1.11 repeated ωB97M-V's single points for 56 small molecules drawn at random, from its own first guess and with no search for the electronic state. Of 99 adiabatic ionisation energies and affinities, 88 agree within 0.02 eV (about 0.2% of an ionisation energy, or 1% of an affinity), and 9 differ by over 0.1 eV. In 8 of those Psi4's total energies are the higher, as they would be if it stopped in a higher state. The median difference is 0.3 meV. ", "ionisation": {"vertical_ionisation_energy": {"eV": {"ωB97M-V": 9.19, "PBE0-D3(BJ)": 9.01, "r²SCAN-D4": 8.93, "B2GP-PLYP-D3(BJ)": 9.4, "CCSD(T)": 9.16}, "agreement": "They agree on its sign, and span 0.47 eV (5% of ωB97M-V's).", "of_which_eV": {"spin–orbit": 0.01}}, "adiabatic_ionisation_energy": {"eV": {"ωB97M-V": 9.0, "PBE0-D3(BJ)": 8.93, "r²SCAN-D4": 8.91, "B2GP-PLYP-D3(BJ)": 9.16, "CCSD(T)": 9.06}, "agreement": "They agree on its sign, and span 0.25 eV (3% of ωB97M-V's).", "of_which_eV": {"zero-point": -0.02, "spin–orbit": 0.02}}, "the_ion's_relaxation_from_the_neutral's_structure_in_ωB97M-V_eV": -0.18, "the_orbital_that_is_emptied_in_ωB97M-V": {"percent_on": {"O 2p": 97}, "rms_radius_Å": 1.7, "without_that_electron_it_is_a": "doublet"}}, "attachment": {"vertical_electron_affinity": {"eV": {"ωB97M-V": 2.03, "PBE0-D3(BJ)": 2.09, "r²SCAN-D4": 2.06, "B2GP-PLYP-D3(BJ)": 1.97, "CCSD(T)": 2.0}, "agreement": "They agree on its sign, and span 0.12 eV (6% of ωB97M-V's).", "of_which_eV": {"spin–orbit": 0.0}}, "adiabatic_electron_affinity": {"eV": {"ωB97M-V": 2.07, "PBE0-D3(BJ)": 2.1, "r²SCAN-D4": 2.08, "B2GP-PLYP-D3(BJ)": 2.05, "CCSD(T)": 2.1}, "agreement": "They agree on its sign, and span 0.05 eV (2% of ωB97M-V's).", "of_which_eV": {"zero-point": 0.01, "spin–orbit": -0.02}}, "anion's_vertical_detachment_energy": {"eV": {"ωB97M-V": 2.19, "PBE0-D3(BJ)": 2.24, "r²SCAN-D4": 2.21, "B2GP-PLYP-D3(BJ)": 2.12, "CCSD(T)": 2.15}, "agreement": "They agree on its sign, and span 0.12 eV (5% of ωB97M-V's).", "of_which_eV": {"spin–orbit": 0.0}}, "the_ion's_relaxation_from_the_neutral's_structure_in_ωB97M-V_eV": -0.05, "the_extra_electron's_orbital_in_the_relaxed_anion_in_ωB97M-V": {"percent_on": {"Hf 6s": 63, "Hf 5d": 13, "beyond the free atoms' filled and partly filled shells": 19}, "rms_radius_Å": 2.1, "without_that_electron_it_is_a": "singlet"}}, "breaking": {"a_threshold_is": "The least energy that an electron has to bring, for two parts at rest in their lowest forms. An ion can appear later than that, since no barrier or rate of breaking is calculated, and attachment happens only at the molecule's resonances, which aren't calculated either. A negative threshold means that the step gives out energy. To break a bond into neutrals or an ion pair, an electron usually has to excite the molecule first, which can take several eV more than the energy given. Only the breaks that are listed were calculated, and another, such as one within a ligand or the loss of H2 or HX, may need less.", "breaks": [{"parts": [{"species": "HfO", "name": "hafnium monoxide", "spins": {"HfO": "singlet", "HfO⁺": "doublet", "HfO⁻": "doublet"}, "in_ωB97M-V_eV": {"adiabatic ionisation energy": 7.98, "adiabatic electron affinity": 0.52}}, {"species": "O", "name": "oxygen atom", "spins": {"O": "triplet", "O⁺": "quartet", "O⁻": "doublet"}, "in_ωB97M-V_eV": {"adiabatic ionisation energy": 13.79, "adiabatic electron affinity": 1.47}}], "thresholds": [{"bond dissociation energy at 0 K": "HfO2 → HfO + O", "eV": {"ωB97M-V": 5.28, "PBE0-D3(BJ)": 5.44, "r²SCAN-D4": 6.01, "B2GP-PLYP-D3(BJ)": 5.44, "CCSD(T)": 5.31}, "agreement": "They agree on its sign, and span 0.73 eV (14% of ωB97M-V's).", "of_which_eV": {"zero-point": -0.07, "spin–orbit": 0.09}}, {"dissociative ionisation": "e⁻ + HfO2 → HfO⁺ + O + 2 e⁻", "eV": {"ωB97M-V": 13.26, "PBE0-D3(BJ)": 13.17, "r²SCAN-D4": 13.6, "B2GP-PLYP-D3(BJ)": 13.21, "CCSD(T)": 13.17}, "agreement": "They agree on its sign, and span 0.43 eV (3% of ωB97M-V's).", "of_which_eV": {"zero-point": -0.06, "spin–orbit": 0.08}, "dissociation_energy_of_HfO2⁺_into_these_in_ωB97M-V_eV": 4.26}, {"dissociative ionisation": "e⁻ + HfO2 → HfO + O⁺ + 2 e⁻", "eV": {"ωB97M-V": 19.06, "PBE0-D3(BJ)": 19.27, "r²SCAN-D4": 19.7, "B2GP-PLYP-D3(BJ)": 19.08, "CCSD(T)": 18.81}, "agreement": "They agree on its sign, and span 0.89 eV (5% of ωB97M-V's).", "of_which_eV": {"zero-point": -0.07, "spin–orbit": 0.09}, "dissociation_energy_of_HfO2⁺_into_these_in_ωB97M-V_eV": 10.06}, {"dissociative attachment": "e⁻ + HfO2 → HfO⁻ + O", "eV": {"ωB97M-V": 4.75, "PBE0-D3(BJ)": 4.74, "r²SCAN-D4": 5.02, "B2GP-PLYP-D3(BJ)": 4.97, "CCSD(T)": 4.73}, "agreement": "They agree on its sign, and span 0.29 eV (6% of ωB97M-V's).", "of_which_eV": {"zero-point": -0.08, "spin–orbit": -0.1}, "dissociation_energy_of_HfO2⁻_into_these_in_ωB97M-V_eV": 6.82}, {"dissociative attachment": "e⁻ + HfO2 → HfO + O⁻", "eV": {"ωB97M-V": 3.81, "PBE0-D3(BJ)": 4.08, "r²SCAN-D4": 4.52, "B2GP-PLYP-D3(BJ)": 4.06, "CCSD(T)": 3.92}, "agreement": "They agree on its sign, and span 0.71 eV (19% of ωB97M-V's).", "of_which_eV": {"zero-point": -0.07, "spin–orbit": 0.09}, "dissociation_energy_of_HfO2⁻_into_these_in_ωB97M-V_eV": 5.88}, {"ion pair": "e⁻ + HfO2 → HfO⁺ + O⁻ + e⁻", "eV": {"ωB97M-V": 11.79, "PBE0-D3(BJ)": 11.81, "r²SCAN-D4": 12.11, "B2GP-PLYP-D3(BJ)": 11.84, "CCSD(T)": 11.78}, "agreement": "They agree on its sign, and span 0.33 eV (3% of ωB97M-V's).", "of_which_eV": {"zero-point": -0.06, "spin–orbit": 0.08}}]}], "notes": ["In ωB97M-V the lowest dissociative ionisation here is e⁻ + HfO2 → HfO⁺ + O + 2 e⁻, at 13.26 eV. It's the lowest in the other methods too.", "In ωB97M-V the lowest dissociative attachment here is e⁻ + HfO2 → HfO + O⁻, at 3.81 eV. It's the lowest in the other methods too."]}, "structures": [{"species": "HfO2", "spin": "singlet", "starts_relaxed": {"by the learned potential": 8, "by DFT": 5}, "in_ωB97X-D3(BJ)": {"parts": [{"part": "Hf", "count": 1, "Hirshfeld_charge_e": 1.07}, {"part": "O", "count": 2, "distances_Å": {"Hf–O": 1.777}, "Hirshfeld_charge_e": -0.54}], "angles_degrees": {"O–Hf–O": [110]}, "zero_point_energy_eV": 0.13, "harmonic_wavenumbers_cm⁻¹": "289 859 944", "atoms_Å": "Hf 0.000 0.000 0.000; O -0.178 -1.752 0.236; O 1.443 0.577 0.861"}}, {"species": "HfO2⁺", "spin": "doublet", "⟨S²⟩_in_ωB97M-V": 0.77, "starts_relaxed": {"by the learned potential": 18, "by DFT": 7}, "in_ωB97X-D3(BJ)": {"parts": [{"part": "Hf", "count": 1, "Hirshfeld_charge_e": 1.5, "Hirshfeld_spin": -0.04}, {"part": "O", "count": 1, "distances_Å": {"Hf–O": 1.898}, "Hirshfeld_charge_e": -0.16, "Hirshfeld_spin": 0.88}, {"part": "O", "count": 1, "distances_Å": {"Hf–O": 1.71}, "Hirshfeld_charge_e": -0.34, "Hirshfeld_spin": 0.17}], "angles_degrees": {"O–Hf–O": [99]}, "zero_point_energy_eV": 0.112, "harmonic_wavenumbers_cm⁻¹": "196 606 1000", "atoms_Å": "Hf 0.000 0.000 0.000; O 1.585 -0.210 1.022; O 0.276 -1.194 -1.193"}}, {"species": "HfO2⁻", "spin": "doublet", "⟨S²⟩_in_ωB97M-V": 0.75, "starts_relaxed": {"by the learned potential": 18, "by DFT": 7}, "in_ωB97X-D3(BJ)": {"parts": [{"part": "Hf", "count": 1, "Hirshfeld_charge_e": 0.28, "Hirshfeld_spin": 0.99}, {"part": "O", "count": 2, "distances_Å": {"Hf–O": 1.82}, "Hirshfeld_charge_e": -0.64, "Hirshfeld_spin": 0.01}], "angles_degrees": {"O–Hf–O": [114]}, "zero_point_energy_eV": 0.119, "harmonic_wavenumbers_cm⁻¹": "258 785 874", "atoms_Å": "Hf 0.000 0.000 0.000; O 1.526 -0.014 0.991; O 0.067 -1.092 -1.453"}}], "run_times": ["search over shapes, conformers and spins, with the learned potential OrbMol-v2, 2 runs (2 to 3 atoms): 11 to 13 s each on 4 vCPUs (AMD EPYC).", "ωB97X-D3(BJ) relaxations of a neutral species, with its vibrations, and its single points in four functionals and with spin–orbit coupling, and its ions at that structure, its Hartree–Fock orbitals and its dipole in small fields, in PySCF, 3 runs (1 to 3 atoms): 36 to 314 s each on 4 vCPUs (AMD EPYC).", "CCSD(T) in a quadruple-zeta basis, in PySCF, 3 runs (3 atoms): 131 to 261 s each on 8 vCPUs (AMD EPYC).", "search over the ions' shapes, conformers and spins, with the learned potential OrbMol-v2 (3 atoms): 17 s on 4 vCPUs (AMD EPYC).", "ωB97X-D3(BJ) relaxations of a cation, with its vibrations, and its single points in four functionals and with spin–orbit coupling, in PySCF, 3 runs (1 to 3 atoms): 7 to 207 s each on 4 vCPUs (AMD EPYC).", "ωB97X-D3(BJ) relaxations of an anion, with its vibrations, and its single points in four functionals and with spin–orbit coupling, in PySCF, 3 runs (1 to 3 atoms): 10 to 317 s each on 4 vCPUs (AMD EPYC).", "CCSD(T) in a quadruple-zeta basis, in PySCF, 6 runs (1 to 2 atoms): 5 to 152 s each on 4 vCPUs (AMD EPYC)."]}